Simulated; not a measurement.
{"series": "A molecule breaks one of a surface atom's bonds (the etchant: HF; the surface: α-cristobalite SiO₂(101) with 4.9 NH₂ per nm²; the site: 1; the bond: to *O (a back bond); the atom's end groups: F; the atom's bonds to the solid: 3)", "what_changes": "the proton's relay", "about": "These values are gathered from the members' own records, and the series may have further members that aren't given here. A pair of members is compared in the methods that have both. The methods disagree on it if two put it in opposite orders, each by more than any stated margin, and it's otherwise too close to tell if one is within that margin. Signs are counted likewise. A percentage is null where the mean size is within the margin. Agreement between methods doesn't show that they're right.", "quantities": [{"quantity": "the barrier from the lowest earlier minimum on the surface to the saddle, in eV", "methods_and_checks": [{"for": ["HF", "NH₃", "a group of the surface", "none"], "about": "Plane-wave PAW DFT on slabs in VASP 6.6.1, with no zero-point terms. A learned potential proposed the structures, r²SCAN+rVV10 converged them, and any other method is a single point on those. Where 17 saddles from the same search were set against experiments, mostly for small molecules on silicon and metals, r²SCAN+rVV10's energy from the gas was off by 0.38 eV on average (70% of their mean size), and too low in 16. Against seven measured activation energies of eliminations from silanes, halodisilanes and germanes in the gas, r²SCAN+rVV10 with zero-point terms was off by 0.18 eV on average (8%), and missed our mark on the changes between like reactions (0.28 eV off, or about 100% of their mean size). On those molecules ωB97M-V (7%) and CCSD(T) (5%) met our marks. The highest step of one atom's removal didn't predict the measured activation energies of eight whole etches of Si and SiO₂, and missed our mark. Three of those, all by halogens or their atoms, had a stage for which no path to a stable product was found, and the other five were off by 0.8 eV on average (about 80%). These checks, and any counts of repeated searches, are from calculations in our DFT code, another code. The quickest 26 of 28 steps that were searched afresh in both codes had the same sort of outcome, though in one a search found only a part of the path. Their r²SCAN+rVV10 barriers and other energies differed by a mean 0.018 eV (under 2%), and by at most 0.05 eV but for two reaction energies (0.13 and 0.28 eV), whose searches probably found different products. The other 2 weren't compared. RPBE has no dispersion term, so can put a state that dispersion binds, as it does a large adsorbed molecule, far too high. The methods' agreement is therefore also counted without it. A value “on a cluster” is a hybrid's on the slab, corrected to the named method on a cluster that is cut from it, and so isn't independent of that hybrid's."}, {"for": ["H₂O"], "about": "Plane-wave PAW DFT on slabs in VASP 6.6.1, with no zero-point terms. A learned potential proposed the structures, r²SCAN+rVV10 converged them, and any other method is a single point on those. Where 17 saddles from the same search were set against experiments, mostly for small molecules on silicon and metals, r²SCAN+rVV10's energy from the gas was off by 0.38 eV on average (70% of their mean size), and too low in 16. Against seven measured activation energies of eliminations from silanes, halodisilanes and germanes in the gas, r²SCAN+rVV10 with zero-point terms was off by 0.18 eV on average (8%), and missed our mark on the changes between like reactions (0.28 eV off, or about 100% of their mean size). On those molecules ωB97M-V (7%) and CCSD(T) (5%) met our marks. The highest step of one atom's removal didn't predict the measured activation energies of eight whole etches of Si and SiO₂, and missed our mark. Three of those, all by halogens or their atoms, had a stage for which no path to a stable product was found, and the other five were off by 0.8 eV on average (about 80%). These checks, and any counts of repeated searches, are from calculations in our DFT code, another code. The quickest 26 of 28 steps that were searched afresh in both codes had the same sort of outcome, though in one a search found only a part of the path. Their r²SCAN+rVV10 barriers and other energies differed by a mean 0.018 eV (under 2%), and by at most 0.05 eV but for two reaction energies (0.13 and 0.28 eV), whose searches probably found different products. The other 2 weren't compared. RPBE has no dispersion term, so can put a state that dispersion binds, as it does a large adsorbed molecule, far too high. The methods' agreement is therefore also counted without it."}], "members": [{"member": "HF", "note": "Its own record lists a doubt.", "r²SCAN+rVV10": 1.37, "CCSD(T) on a cluster": 1.49, "HSE06-D3(BJ)": 1.49, "rev-vdW-DF2": 1.33, "RPBE": 1.56, "ωB97M-V on a cluster": 1.38}, {"member": "H₂O", "note": "Its own record lists a doubt. In its adsorbed complex a proton is shared or has passed to a base. A proton is held on the way by the surface's own N, so the surface helps this path as a base or a relay would. A neighbouring NH₂ holds one of the water's protons on the way, and gives it back as the water delivers another at the highest saddle. ", "r²SCAN+rVV10": 1.05, "HSE06-D3(BJ)": 1.24, "rev-vdW-DF2": 1.06, "RPBE": 1.49}, {"member": "NH₃", "note": "Its own record lists a doubt.", "r²SCAN+rVV10": 0.81, "CCSD(T) on a cluster": 0.9, "HSE06-D3(BJ)": 0.95, "rev-vdW-DF2": 0.9, "RPBE": 1.19, "ωB97M-V on a cluster": 0.84}, {"member": "a group of the surface", "note": "Its own record lists a doubt.", "r²SCAN+rVV10": 1.11, "CCSD(T) on a cluster": 1.36, "HSE06-D3(BJ)": 1.25, "rev-vdW-DF2": 1.12, "RPBE": 1.39, "ωB97M-V on a cluster": 1.26}, {"member": "none", "note": "Its own record lists a doubt.", "r²SCAN+rVV10": 1.4, "CCSD(T) on a cluster": 1.65, "HSE06-D3(BJ)": 1.53, "rev-vdW-DF2": 1.36, "RPBE": 1.59, "ωB97M-V on a cluster": 1.53}], "agreement": {"margin": 0.03, "all methods but CCSD(T) on a cluster and RPBE and ωB97M-V on a cluster": {"on_each_member's_sign": {"agree": 5, "disagree": 0}, "on_each_pair's_order": {"agree": 8, "disagree": 0, "too_close_to_tell": 2}}, "all methods": {"on_each_member's_sign": {"agree": 5, "disagree": 0}, "on_each_pair's_order": {"agree": 8, "disagree": 1, "too_close_to_tell": 1}}, "HSE06-D3(BJ) against r²SCAN+rVV10": {"on_each_member's_sign": {"agree": 5, "disagree": 0}, "on_each_pair's_order": {"agree": 8, "disagree": 0, "too_close_to_tell": 2}, "mean_difference": 0.144, "mean_absolute_difference_as_percent_of_the_mean_size": 12.5, "mean_absolute_difference_in_changes_between_members_as_percent_of_their_mean_size": 10.0}, "rev-vdW-DF2 against r²SCAN+rVV10": {"on_each_member's_sign": {"agree": 5, "disagree": 0}, "on_each_pair's_order": {"agree": 9, "disagree": 0, "too_close_to_tell": 1}, "mean_difference": 0.006, "mean_absolute_difference_as_percent_of_the_mean_size": 3.3, "mean_absolute_difference_in_changes_between_members_as_percent_of_their_mean_size": 20.7}, "RPBE against r²SCAN+rVV10": {"on_each_member's_sign": {"agree": 5, "disagree": 0}, "on_each_pair's_order": {"agree": 8, "disagree": 1, "too_close_to_tell": 1}, "mean_difference": 0.296, "mean_absolute_difference_as_percent_of_the_mean_size": 25.8, "mean_absolute_difference_in_changes_between_members_as_percent_of_their_mean_size": 46.0}, "CCSD(T) on a cluster against r²SCAN+rVV10": {"on_each_member's_sign": {"agree": 4, "disagree": 0}, "on_each_pair's_order": {"agree": 5, "disagree": 0, "too_close_to_tell": 1}, "mean_difference": 0.177, "mean_absolute_difference_as_percent_of_the_mean_size": 15.1, "mean_absolute_difference_in_changes_between_members_as_percent_of_their_mean_size": 30.0}, "ωB97M-V on a cluster against r²SCAN+rVV10": {"on_each_member's_sign": {"agree": 4, "disagree": 0}, "on_each_pair's_order": {"agree": 5, "disagree": 0, "too_close_to_tell": 1}, "mean_difference": 0.08, "mean_absolute_difference_as_percent_of_the_mean_size": 6.8, "mean_absolute_difference_in_changes_between_members_as_percent_of_their_mean_size": 25.6}}}, {"quantity": "the largest rise on the whole way from the reactants to the products, any desorption included, in eV", "methods_and_checks": [{"for": ["HF", "NH₃", "a group of the surface", "none"], "about": "Plane-wave PAW DFT on slabs in VASP 6.6.1, with no zero-point terms. A learned potential proposed the structures, r²SCAN+rVV10 converged them, and any other method is a single point on those. Where 17 saddles from the same search were set against experiments, mostly for small molecules on silicon and metals, r²SCAN+rVV10's energy from the gas was off by 0.38 eV on average (70% of their mean size), and too low in 16. Against seven measured activation energies of eliminations from silanes, halodisilanes and germanes in the gas, r²SCAN+rVV10 with zero-point terms was off by 0.18 eV on average (8%), and missed our mark on the changes between like reactions (0.28 eV off, or about 100% of their mean size). On those molecules ωB97M-V (7%) and CCSD(T) (5%) met our marks. The highest step of one atom's removal didn't predict the measured activation energies of eight whole etches of Si and SiO₂, and missed our mark. Three of those, all by halogens or their atoms, had a stage for which no path to a stable product was found, and the other five were off by 0.8 eV on average (about 80%). These checks, and any counts of repeated searches, are from calculations in our DFT code, another code. The quickest 26 of 28 steps that were searched afresh in both codes had the same sort of outcome, though in one a search found only a part of the path. Their r²SCAN+rVV10 barriers and other energies differed by a mean 0.018 eV (under 2%), and by at most 0.05 eV but for two reaction energies (0.13 and 0.28 eV), whose searches probably found different products. The other 2 weren't compared. RPBE has no dispersion term, so can put a state that dispersion binds, as it does a large adsorbed molecule, far too high. The methods' agreement is therefore also counted without it. A value “on a cluster” is a hybrid's on the slab, corrected to the named method on a cluster that is cut from it, and so isn't independent of that hybrid's."}, {"for": ["H₂O"], "about": "Plane-wave PAW DFT on slabs in VASP 6.6.1, with no zero-point terms. A learned potential proposed the structures, r²SCAN+rVV10 converged them, and any other method is a single point on those. Where 17 saddles from the same search were set against experiments, mostly for small molecules on silicon and metals, r²SCAN+rVV10's energy from the gas was off by 0.38 eV on average (70% of their mean size), and too low in 16. Against seven measured activation energies of eliminations from silanes, halodisilanes and germanes in the gas, r²SCAN+rVV10 with zero-point terms was off by 0.18 eV on average (8%), and missed our mark on the changes between like reactions (0.28 eV off, or about 100% of their mean size). On those molecules ωB97M-V (7%) and CCSD(T) (5%) met our marks. The highest step of one atom's removal didn't predict the measured activation energies of eight whole etches of Si and SiO₂, and missed our mark. Three of those, all by halogens or their atoms, had a stage for which no path to a stable product was found, and the other five were off by 0.8 eV on average (about 80%). These checks, and any counts of repeated searches, are from calculations in our DFT code, another code. The quickest 26 of 28 steps that were searched afresh in both codes had the same sort of outcome, though in one a search found only a part of the path. Their r²SCAN+rVV10 barriers and other energies differed by a mean 0.018 eV (under 2%), and by at most 0.05 eV but for two reaction energies (0.13 and 0.28 eV), whose searches probably found different products. The other 2 weren't compared. RPBE has no dispersion term, so can put a state that dispersion binds, as it does a large adsorbed molecule, far too high. The methods' agreement is therefore also counted without it."}], "members": [{"member": "HF", "note": "Its own record lists a doubt. It includes the relay's own desorption. In r²SCAN+rVV10 its surface after the step lies 0.67 eV above the lowest product found, so a better way to the gas may need up to that much less.", "r²SCAN+rVV10": 1.56, "CCSD(T) on a cluster": 1.49, "HSE06-D3(BJ)": 1.57, "rev-vdW-DF2": 1.62, "RPBE": 1.58, "ωB97M-V on a cluster": 1.39}, {"member": "H₂O", "note": "Its own record lists a doubt. In its adsorbed complex a proton is shared or has passed to a base. It includes the relay's own desorption. In r²SCAN+rVV10 its surface after the step lies 0.57 eV above the lowest product found, so a better way to the gas may need up to that much less. A proton is held on the way by the surface's own N, so the surface helps this path as a base or a relay would. A neighbouring NH₂ holds one of the water's protons on the way, and gives it back as the water delivers another at the highest saddle. ", "r²SCAN+rVV10": 1.36, "HSE06-D3(BJ)": 1.42, "rev-vdW-DF2": 1.38, "RPBE": 1.49}, {"member": "NH₃", "note": "Its own record lists a doubt. It includes the relay's own desorption. In r²SCAN+rVV10 its surface after the step lies 0.49 eV above the lowest product found, so a better way to the gas may need up to that much less.", "r²SCAN+rVV10": 1.25, "CCSD(T) on a cluster": 1.17, "HSE06-D3(BJ)": 1.32, "rev-vdW-DF2": 1.29, "RPBE": 1.19, "ωB97M-V on a cluster": 1.18}, {"member": "a group of the surface", "note": "Its own record lists a doubt.", "r²SCAN+rVV10": 1.11, "CCSD(T) on a cluster": 1.36, "HSE06-D3(BJ)": 1.25, "rev-vdW-DF2": 1.12, "RPBE": 1.39, "ωB97M-V on a cluster": 1.26}, {"member": "none", "note": "Its own record lists a doubt.", "r²SCAN+rVV10": 1.4, "CCSD(T) on a cluster": 1.65, "HSE06-D3(BJ)": 1.53, "rev-vdW-DF2": 1.36, "RPBE": 1.59, "ωB97M-V on a cluster": 1.53}], "agreement": {"margin": 0.03, "all methods but CCSD(T) on a cluster and RPBE and ωB97M-V on a cluster": {"on_each_member's_sign": {"agree": 5, "disagree": 0}, "on_each_pair's_order": {"agree": 9, "disagree": 0, "too_close_to_tell": 1}}, "all methods": {"on_each_member's_sign": {"agree": 5, "disagree": 0}, "on_each_pair's_order": {"agree": 7, "disagree": 2, "too_close_to_tell": 1}}, "HSE06-D3(BJ) against r²SCAN+rVV10": {"on_each_member's_sign": {"agree": 5, "disagree": 0}, "on_each_pair's_order": {"agree": 10, "disagree": 0}, "mean_difference": 0.082, "mean_absolute_difference_as_percent_of_the_mean_size": 6.1, "mean_absolute_difference_in_changes_between_members_as_percent_of_their_mean_size": 31.4}, "rev-vdW-DF2 against r²SCAN+rVV10": {"on_each_member's_sign": {"agree": 5, "disagree": 0}, "on_each_pair's_order": {"agree": 9, "disagree": 0, "too_close_to_tell": 1}, "mean_difference": 0.018, "mean_absolute_difference_as_percent_of_the_mean_size": 2.5, "mean_absolute_difference_in_changes_between_members_as_percent_of_their_mean_size": 21.9}, "RPBE against r²SCAN+rVV10": {"on_each_member's_sign": {"agree": 5, "disagree": 0}, "on_each_pair's_order": {"agree": 8, "disagree": 1, "too_close_to_tell": 1}, "mean_difference": 0.112, "mean_absolute_difference_as_percent_of_the_mean_size": 10.2, "mean_absolute_difference_in_changes_between_members_as_percent_of_their_mean_size": 81.0}, "CCSD(T) on a cluster against r²SCAN+rVV10": {"on_each_member's_sign": {"agree": 4, "disagree": 0}, "on_each_pair's_order": {"agree": 4, "disagree": 2}, "mean_difference": 0.0875, "mean_absolute_difference_as_percent_of_the_mean_size": 12.2, "mean_absolute_difference_in_changes_between_members_as_percent_of_their_mean_size": 87.3}, "ωB97M-V on a cluster against r²SCAN+rVV10": {"on_each_member's_sign": {"agree": 4, "disagree": 0}, "on_each_pair's_order": {"agree": 4, "disagree": 2}, "mean_difference": 0.01, "mean_absolute_difference_as_percent_of_the_mean_size": 9.8, "mean_absolute_difference_in_changes_between_members_as_percent_of_their_mean_size": 77.3}}}, {"quantity": "the saddle's energy from the gas, in eV", "methods_and_checks": [{"for": ["HF", "NH₃", "a group of the surface", "none"], "about": "Plane-wave PAW DFT on slabs in VASP 6.6.1, with no zero-point terms. A learned potential proposed the structures, r²SCAN+rVV10 converged them, and any other method is a single point on those. Where 17 saddles from the same search were set against experiments, mostly for small molecules on silicon and metals, r²SCAN+rVV10's energy from the gas was off by 0.38 eV on average (70% of their mean size), and too low in 16. Against seven measured activation energies of eliminations from silanes, halodisilanes and germanes in the gas, r²SCAN+rVV10 with zero-point terms was off by 0.18 eV on average (8%), and missed our mark on the changes between like reactions (0.28 eV off, or about 100% of their mean size). On those molecules ωB97M-V (7%) and CCSD(T) (5%) met our marks. The highest step of one atom's removal didn't predict the measured activation energies of eight whole etches of Si and SiO₂, and missed our mark. Three of those, all by halogens or their atoms, had a stage for which no path to a stable product was found, and the other five were off by 0.8 eV on average (about 80%). These checks, and any counts of repeated searches, are from calculations in our DFT code, another code. The quickest 26 of 28 steps that were searched afresh in both codes had the same sort of outcome, though in one a search found only a part of the path. Their r²SCAN+rVV10 barriers and other energies differed by a mean 0.018 eV (under 2%), and by at most 0.05 eV but for two reaction energies (0.13 and 0.28 eV), whose searches probably found different products. The other 2 weren't compared. RPBE has no dispersion term, so can put a state that dispersion binds, as it does a large adsorbed molecule, far too high. The methods' agreement is therefore also counted without it. A value “on a cluster” is a hybrid's on the slab, corrected to the named method on a cluster that is cut from it, and so isn't independent of that hybrid's."}, {"for": ["H₂O"], "about": "Plane-wave PAW DFT on slabs in VASP 6.6.1, with no zero-point terms. A learned potential proposed the structures, r²SCAN+rVV10 converged them, and any other method is a single point on those. Where 17 saddles from the same search were set against experiments, mostly for small molecules on silicon and metals, r²SCAN+rVV10's energy from the gas was off by 0.38 eV on average (70% of their mean size), and too low in 16. Against seven measured activation energies of eliminations from silanes, halodisilanes and germanes in the gas, r²SCAN+rVV10 with zero-point terms was off by 0.18 eV on average (8%), and missed our mark on the changes between like reactions (0.28 eV off, or about 100% of their mean size). On those molecules ωB97M-V (7%) and CCSD(T) (5%) met our marks. The highest step of one atom's removal didn't predict the measured activation energies of eight whole etches of Si and SiO₂, and missed our mark. Three of those, all by halogens or their atoms, had a stage for which no path to a stable product was found, and the other five were off by 0.8 eV on average (about 80%). These checks, and any counts of repeated searches, are from calculations in our DFT code, another code. The quickest 26 of 28 steps that were searched afresh in both codes had the same sort of outcome, though in one a search found only a part of the path. Their r²SCAN+rVV10 barriers and other energies differed by a mean 0.018 eV (under 2%), and by at most 0.05 eV but for two reaction energies (0.13 and 0.28 eV), whose searches probably found different products. The other 2 weren't compared. RPBE has no dispersion term, so can put a state that dispersion binds, as it does a large adsorbed molecule, far too high. The methods' agreement is therefore also counted without it."}], "members": [{"member": "HF", "note": "Its own record lists a doubt.", "r²SCAN+rVV10": -0.02, "CCSD(T) on a cluster": 0.44, "HSE06-D3(BJ)": 0.24, "rev-vdW-DF2": 0.03, "RPBE": 0.78, "ωB97M-V on a cluster": 0.25}, {"member": "H₂O", "note": "Its own record lists a doubt. In its adsorbed complex a proton is shared or has passed to a base. A proton is held on the way by the surface's own N, so the surface helps this path as a base or a relay would. A neighbouring NH₂ holds one of the water's protons on the way, and gives it back as the water delivers another at the highest saddle. ", "r²SCAN+rVV10": -0.26, "HSE06-D3(BJ)": 0.05, "rev-vdW-DF2": -0.12, "RPBE": 0.87}, {"member": "NH₃", "note": "Its own record lists a doubt.", "r²SCAN+rVV10": -0.46, "CCSD(T) on a cluster": -0.13, "HSE06-D3(BJ)": -0.24, "rev-vdW-DF2": -0.3, "RPBE": 0.62, "ωB97M-V on a cluster": -0.25}, {"member": "a group of the surface", "note": "Its own record lists a doubt.", "r²SCAN+rVV10": 0.43, "CCSD(T) on a cluster": 0.76, "HSE06-D3(BJ)": 0.62, "rev-vdW-DF2": 0.48, "RPBE": 0.96, "ωB97M-V on a cluster": 0.63}, {"member": "none", "note": "Its own record lists a doubt.", "r²SCAN+rVV10": 0.72, "CCSD(T) on a cluster": 1.04, "HSE06-D3(BJ)": 0.9, "rev-vdW-DF2": 0.72, "RPBE": 1.16, "ωB97M-V on a cluster": 0.9}], "agreement": {"margin": 0.03, "all methods but CCSD(T) on a cluster and RPBE and ωB97M-V on a cluster": {"on_each_member's_sign": {"agree": 3, "disagree": 1, "too_close_to_tell": 1}, "on_each_pair's_order": {"agree": 10, "disagree": 0}}, "all methods": {"on_each_member's_sign": {"agree": 2, "disagree": 2, "too_close_to_tell": 1}, "on_each_pair's_order": {"agree": 9, "disagree": 1}}, "HSE06-D3(BJ) against r²SCAN+rVV10": {"on_each_member's_sign": {"agree": 3, "disagree": 1, "too_close_to_tell": 1}, "on_each_pair's_order": {"agree": 10, "disagree": 0}, "mean_difference": 0.232, "mean_absolute_difference_as_percent_of_the_mean_size": 61.4, "mean_absolute_difference_in_changes_between_members_as_percent_of_their_mean_size": 10.8}, "rev-vdW-DF2 against r²SCAN+rVV10": {"on_each_member's_sign": {"agree": 4, "disagree": 0, "too_close_to_tell": 1}, "on_each_pair's_order": {"agree": 10, "disagree": 0}, "mean_difference": 0.08, "mean_absolute_difference_as_percent_of_the_mean_size": 21.2, "mean_absolute_difference_in_changes_between_members_as_percent_of_their_mean_size": 13.4}, "RPBE against r²SCAN+rVV10": {"on_each_member's_sign": {"agree": 2, "disagree": 2, "too_close_to_tell": 1}, "on_each_pair's_order": {"agree": 9, "disagree": 1}, "mean_difference": 0.796, "mean_absolute_difference_as_percent_of_the_mean_size": 210.6, "mean_absolute_difference_in_changes_between_members_as_percent_of_their_mean_size": 63.3}, "CCSD(T) on a cluster against r²SCAN+rVV10": {"on_each_member's_sign": {"agree": 3, "disagree": 0, "too_close_to_tell": 1}, "on_each_pair's_order": {"agree": 6, "disagree": 0}, "mean_difference": 0.36, "mean_absolute_difference_as_percent_of_the_mean_size": 88.3, "mean_absolute_difference_in_changes_between_members_as_percent_of_their_mean_size": 10.5}, "ωB97M-V on a cluster against r²SCAN+rVV10": {"on_each_member's_sign": {"agree": 3, "disagree": 0, "too_close_to_tell": 1}, "on_each_pair's_order": {"agree": 6, "disagree": 0}, "mean_difference": 0.215, "mean_absolute_difference_as_percent_of_the_mean_size": 52.8, "mean_absolute_difference_in_changes_between_members_as_percent_of_their_mean_size": 7.0}}}, {"quantity": "the adsorption energy, in eV", "methods_and_checks": [{"for": ["HF", "NH₃", "a group of the surface", "none"], "about": "Plane-wave PAW DFT on slabs in VASP 6.6.1, with no zero-point terms. A learned potential proposed the structures, r²SCAN+rVV10 converged them, and any other method is a single point on those. Where 17 saddles from the same search were set against experiments, mostly for small molecules on silicon and metals, r²SCAN+rVV10's energy from the gas was off by 0.38 eV on average (70% of their mean size), and too low in 16. Against seven measured activation energies of eliminations from silanes, halodisilanes and germanes in the gas, r²SCAN+rVV10 with zero-point terms was off by 0.18 eV on average (8%), and missed our mark on the changes between like reactions (0.28 eV off, or about 100% of their mean size). On those molecules ωB97M-V (7%) and CCSD(T) (5%) met our marks. The highest step of one atom's removal didn't predict the measured activation energies of eight whole etches of Si and SiO₂, and missed our mark. Three of those, all by halogens or their atoms, had a stage for which no path to a stable product was found, and the other five were off by 0.8 eV on average (about 80%). These checks, and any counts of repeated searches, are from calculations in our DFT code, another code. The quickest 26 of 28 steps that were searched afresh in both codes had the same sort of outcome, though in one a search found only a part of the path. Their r²SCAN+rVV10 barriers and other energies differed by a mean 0.018 eV (under 2%), and by at most 0.05 eV but for two reaction energies (0.13 and 0.28 eV), whose searches probably found different products. The other 2 weren't compared. RPBE has no dispersion term, so can put a state that dispersion binds, as it does a large adsorbed molecule, far too high. The methods' agreement is therefore also counted without it. A value “on a cluster” is a hybrid's on the slab, corrected to the named method on a cluster that is cut from it, and so isn't independent of that hybrid's."}, {"for": ["H₂O"], "about": "Plane-wave PAW DFT on slabs in VASP 6.6.1, with no zero-point terms. A learned potential proposed the structures, r²SCAN+rVV10 converged them, and any other method is a single point on those. Where 17 saddles from the same search were set against experiments, mostly for small molecules on silicon and metals, r²SCAN+rVV10's energy from the gas was off by 0.38 eV on average (70% of their mean size), and too low in 16. Against seven measured activation energies of eliminations from silanes, halodisilanes and germanes in the gas, r²SCAN+rVV10 with zero-point terms was off by 0.18 eV on average (8%), and missed our mark on the changes between like reactions (0.28 eV off, or about 100% of their mean size). On those molecules ωB97M-V (7%) and CCSD(T) (5%) met our marks. The highest step of one atom's removal didn't predict the measured activation energies of eight whole etches of Si and SiO₂, and missed our mark. Three of those, all by halogens or their atoms, had a stage for which no path to a stable product was found, and the other five were off by 0.8 eV on average (about 80%). These checks, and any counts of repeated searches, are from calculations in our DFT code, another code. The quickest 26 of 28 steps that were searched afresh in both codes had the same sort of outcome, though in one a search found only a part of the path. Their r²SCAN+rVV10 barriers and other energies differed by a mean 0.018 eV (under 2%), and by at most 0.05 eV but for two reaction energies (0.13 and 0.28 eV), whose searches probably found different products. The other 2 weren't compared. RPBE has no dispersion term, so can put a state that dispersion binds, as it does a large adsorbed molecule, far too high. The methods' agreement is therefore also counted without it."}], "members": [{"member": "HF", "note": "Its own record lists a doubt.", "r²SCAN+rVV10": -1.4, "CCSD(T) on a cluster": -1.05, "HSE06-D3(BJ)": -1.25, "rev-vdW-DF2": -1.3, "RPBE": -0.79, "ωB97M-V on a cluster": -1.12}, {"member": "H₂O", "note": "Its own record lists a doubt. In its adsorbed complex a proton is shared or has passed to a base.", "r²SCAN+rVV10": -1.31, "HSE06-D3(BJ)": -1.19, "rev-vdW-DF2": -1.18, "RPBE": -0.63}, {"member": "NH₃", "note": "Its own record lists a doubt.", "r²SCAN+rVV10": -1.27, "CCSD(T) on a cluster": -1.03, "HSE06-D3(BJ)": -1.19, "rev-vdW-DF2": -1.2, "RPBE": -0.57, "ωB97M-V on a cluster": -1.09}, {"member": "a group of the surface", "note": "Its own record lists a doubt.", "r²SCAN+rVV10": -0.68, "CCSD(T) on a cluster": -0.61, "HSE06-D3(BJ)": -0.63, "rev-vdW-DF2": -0.64, "RPBE": -0.43, "ωB97M-V on a cluster": -0.63}, {"member": "none", "note": "Its own record lists a doubt.", "r²SCAN+rVV10": -0.68, "CCSD(T) on a cluster": -0.62, "HSE06-D3(BJ)": -0.63, "rev-vdW-DF2": -0.64, "RPBE": -0.43, "ωB97M-V on a cluster": -0.63}], "agreement": {"margin": 0.03, "all methods but CCSD(T) on a cluster and RPBE and ωB97M-V on a cluster": {"on_each_member's_sign": {"agree": 5, "disagree": 0}, "on_each_pair's_order": {"agree": 8, "disagree": 0, "too_close_to_tell": 2}}, "all methods": {"on_each_member's_sign": {"agree": 5, "disagree": 0}, "on_each_pair's_order": {"agree": 7, "disagree": 0, "too_close_to_tell": 3}}, "HSE06-D3(BJ) against r²SCAN+rVV10": {"on_each_member's_sign": {"agree": 5, "disagree": 0}, "on_each_pair's_order": {"agree": 8, "disagree": 0, "too_close_to_tell": 2}, "mean_difference": 0.09, "mean_absolute_difference_as_percent_of_the_mean_size": 8.4, "mean_absolute_difference_in_changes_between_members_as_percent_of_their_mean_size": 13.0}, "rev-vdW-DF2 against r²SCAN+rVV10": {"on_each_member's_sign": {"agree": 5, "disagree": 0}, "on_each_pair's_order": {"agree": 8, "disagree": 0, "too_close_to_tell": 2}, "mean_difference": 0.076, "mean_absolute_difference_as_percent_of_the_mean_size": 7.1, "mean_absolute_difference_in_changes_between_members_as_percent_of_their_mean_size": 11.6}, "RPBE against r²SCAN+rVV10": {"on_each_member's_sign": {"agree": 5, "disagree": 0}, "on_each_pair's_order": {"agree": 9, "disagree": 0, "too_close_to_tell": 1}, "mean_difference": 0.498, "mean_absolute_difference_as_percent_of_the_mean_size": 46.6, "mean_absolute_difference_in_changes_between_members_as_percent_of_their_mean_size": 64.3}, "CCSD(T) on a cluster against r²SCAN+rVV10": {"on_each_member's_sign": {"agree": 4, "disagree": 0}, "on_each_pair's_order": {"agree": 4, "disagree": 0, "too_close_to_tell": 2}, "mean_difference": 0.18, "mean_absolute_difference_as_percent_of_the_mean_size": 17.9, "mean_absolute_difference_in_changes_between_members_as_percent_of_their_mean_size": 37.8}, "ωB97M-V on a cluster against r²SCAN+rVV10": {"on_each_member's_sign": {"agree": 4, "disagree": 0}, "on_each_pair's_order": {"agree": 4, "disagree": 0, "too_close_to_tell": 2}, "mean_difference": 0.14, "mean_absolute_difference_as_percent_of_the_mean_size": 13.9, "mean_absolute_difference_in_changes_between_members_as_percent_of_their_mean_size": 29.8}}}, {"quantity": "the reaction energy, in eV", "methods_and_checks": [{"for": ["HF", "NH₃", "a group of the surface", "none"], "about": "Plane-wave PAW DFT on slabs in VASP 6.6.1, with no zero-point terms. A learned potential proposed the structures, r²SCAN+rVV10 converged them, and any other method is a single point on those. Where 17 saddles from the same search were set against experiments, mostly for small molecules on silicon and metals, r²SCAN+rVV10's energy from the gas was off by 0.38 eV on average (70% of their mean size), and too low in 16. Against seven measured activation energies of eliminations from silanes, halodisilanes and germanes in the gas, r²SCAN+rVV10 with zero-point terms was off by 0.18 eV on average (8%), and missed our mark on the changes between like reactions (0.28 eV off, or about 100% of their mean size). On those molecules ωB97M-V (7%) and CCSD(T) (5%) met our marks. The highest step of one atom's removal didn't predict the measured activation energies of eight whole etches of Si and SiO₂, and missed our mark. Three of those, all by halogens or their atoms, had a stage for which no path to a stable product was found, and the other five were off by 0.8 eV on average (about 80%). These checks, and any counts of repeated searches, are from calculations in our DFT code, another code. The quickest 26 of 28 steps that were searched afresh in both codes had the same sort of outcome, though in one a search found only a part of the path. Their r²SCAN+rVV10 barriers and other energies differed by a mean 0.018 eV (under 2%), and by at most 0.05 eV but for two reaction energies (0.13 and 0.28 eV), whose searches probably found different products. The other 2 weren't compared. RPBE has no dispersion term, so can put a state that dispersion binds, as it does a large adsorbed molecule, far too high. The methods' agreement is therefore also counted without it. A value “on a cluster” is a hybrid's on the slab, corrected to the named method on a cluster that is cut from it, and so isn't independent of that hybrid's. A relay comes back unchanged, so it can't change this energy. Any differences here only show which forms of the surface and the product each case's search found."}, {"for": ["H₂O"], "about": "Plane-wave PAW DFT on slabs in VASP 6.6.1, with no zero-point terms. A learned potential proposed the structures, r²SCAN+rVV10 converged them, and any other method is a single point on those. Where 17 saddles from the same search were set against experiments, mostly for small molecules on silicon and metals, r²SCAN+rVV10's energy from the gas was off by 0.38 eV on average (70% of their mean size), and too low in 16. Against seven measured activation energies of eliminations from silanes, halodisilanes and germanes in the gas, r²SCAN+rVV10 with zero-point terms was off by 0.18 eV on average (8%), and missed our mark on the changes between like reactions (0.28 eV off, or about 100% of their mean size). On those molecules ωB97M-V (7%) and CCSD(T) (5%) met our marks. The highest step of one atom's removal didn't predict the measured activation energies of eight whole etches of Si and SiO₂, and missed our mark. Three of those, all by halogens or their atoms, had a stage for which no path to a stable product was found, and the other five were off by 0.8 eV on average (about 80%). These checks, and any counts of repeated searches, are from calculations in our DFT code, another code. The quickest 26 of 28 steps that were searched afresh in both codes had the same sort of outcome, though in one a search found only a part of the path. Their r²SCAN+rVV10 barriers and other energies differed by a mean 0.018 eV (under 2%), and by at most 0.05 eV but for two reaction energies (0.13 and 0.28 eV), whose searches probably found different products. The other 2 weren't compared. RPBE has no dispersion term, so can put a state that dispersion binds, as it does a large adsorbed molecule, far too high. The methods' agreement is therefore also counted without it. A relay comes back unchanged, so it can't change this energy. Any differences here only show which forms of the surface and the product each case's search found."}], "members": [{"member": "HF", "note": "Its own record lists a doubt. It's to the lowest product found, which is at another bond or site than the path. The path's own is +0.16 eV in r²SCAN+rVV10.", "r²SCAN+rVV10": -0.51, "HSE06-D3(BJ)": -0.37, "rev-vdW-DF2": -0.42, "RPBE": -0.11}, {"member": "H₂O", "note": "Its own record lists a doubt. In its adsorbed complex a proton is shared or has passed to a base. It's to the lowest product found, which is at another bond or site than the path. The path's own is +0.05 eV in r²SCAN+rVV10.", "r²SCAN+rVV10": -0.51, "HSE06-D3(BJ)": -0.37, "rev-vdW-DF2": -0.42, "RPBE": -0.11}, {"member": "NH₃", "note": "Its own record lists a doubt. It's to the lowest product found, which is at another bond or site than the path. The path's own is -0.03 eV in r²SCAN+rVV10.", "r²SCAN+rVV10": -0.51, "HSE06-D3(BJ)": -0.37, "rev-vdW-DF2": -0.42, "RPBE": -0.11}, {"member": "a group of the surface", "note": "Its own record lists a doubt. It's to the lowest product found. The path's own is -0.39 eV in r²SCAN+rVV10.", "r²SCAN+rVV10": -0.51, "HSE06-D3(BJ)": -0.37, "rev-vdW-DF2": -0.42, "RPBE": -0.11}, {"member": "none", "note": "Its own record lists a doubt. It's to the lowest product found, which is at another bond or site than the path. The path's own is +0.03 eV in r²SCAN+rVV10.", "r²SCAN+rVV10": -0.51, "HSE06-D3(BJ)": -0.37, "rev-vdW-DF2": -0.42, "RPBE": -0.11}], "agreement": {"margin": 0.03, "all methods but RPBE": {"on_each_member's_sign": {"agree": 5, "disagree": 0}, "on_each_pair's_order": {"agree": 0, "disagree": 0, "too_close_to_tell": 10}}, "all methods": {"on_each_member's_sign": {"agree": 5, "disagree": 0}, "on_each_pair's_order": {"agree": 0, "disagree": 0, "too_close_to_tell": 10}}, "HSE06-D3(BJ) against r²SCAN+rVV10": {"on_each_member's_sign": {"agree": 5, "disagree": 0}, "on_each_pair's_order": {"agree": 0, "disagree": 0, "too_close_to_tell": 10}, "mean_difference": 0.14, "mean_absolute_difference_as_percent_of_the_mean_size": 27.5, "mean_absolute_difference_in_changes_between_members_as_percent_of_their_mean_size": null}, "rev-vdW-DF2 against r²SCAN+rVV10": {"on_each_member's_sign": {"agree": 5, "disagree": 0}, "on_each_pair's_order": {"agree": 0, "disagree": 0, "too_close_to_tell": 10}, "mean_difference": 0.09, "mean_absolute_difference_as_percent_of_the_mean_size": 17.6, "mean_absolute_difference_in_changes_between_members_as_percent_of_their_mean_size": null}, "RPBE against r²SCAN+rVV10": {"on_each_member's_sign": {"agree": 5, "disagree": 0}, "on_each_pair's_order": {"agree": 0, "disagree": 0, "too_close_to_tell": 10}, "mean_difference": 0.4, "mean_absolute_difference_as_percent_of_the_mean_size": 78.4, "mean_absolute_difference_in_changes_between_members_as_percent_of_their_mean_size": null}}}]}